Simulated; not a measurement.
{"material": "amorphous B₀.₇Hf₀.₃O₁.₆₅ on 4H-SiC", "family": "amorphous insulators on GaN and silicon carbide", "design": {"channel": "4H-SiC", "host": "B", "guest": "Hf", "share": 0.3, "nitrogen": 0}, "what": "one cell of amorphous B₀.₇Hf₀.₃O₁.₆₅", "formula": "Hf13B30O71", "method": "Quenched from the melt with the learned potential PET-MAD, which also gave the vibrations, and relaxed with its cell in r²SCAN (our DFT code). The gap with vibrations is from one snapshot, so its difference from the gap at rest is noisy. A gap is at Γ. It passes over one filled level for every 20 anions, and up to as many empty ones that are spread over fewer than ten atoms. The optical permittivity is from r²SCAN in VASP.", "check_against_measurements": {"summary": "Barriers for holes were compared with 18 photoemission values from three groups, mostly of simple oxides on GaN. A change of insulator within one group's values was 0.63 eV off, against 1.03 eV for predicting no change, but among the metal oxides alone it was hardly better than predicting no change. Barriers for electrons failed the same check (1.6 eV off, no better than no change), and oxynitrides, the interface's own dipole and the other properties are unchecked.", "properties": {"barrier for holes": {"bar": "missed, with an error in a change of 0.63 eV, where 0.5 was allowed and predicting no change gives 1.03", "least_change_taken_as_resolved": "0.65 eV"}}, "failed": {"barrier for electrons": "an error in a change of 1.63 eV, against a bar of 0.50 and 1.60 for predicting no change"}}, "known_limit": "Against 12 measured cases on GaN and SiC, ten of this method's conduction edges were within about 0.8 eV, as often high as low. MgO's was about 3 eV too low, and that of an oxide of Al and Ti 1.5 eV too high. So a change in the barrier for electrons between insulators was no better than predicting none.", "caveats": ["By our own rule, a cell is partly crystallised if its cations' strongest Bragg peak is over half a perfect crystal's. Glassy ones have 0.15 to 0.4 of it, and some lie between.", "The hybrid's gaps of these glasses can miss those of real films by about 2 eV either way. Silica's is 9.9 eV against a measured 8.9 (Afanas'ev and Stesmans, 2000), and MgO's barriers on GaN are 2.3 eV for holes and 0.1 for electrons, against a measured 1.2 and 2.8 (Supardan and colleagues, 2019)."], "quench_ps": 14.7, "partly_crystallised": false, "density_g_cm3": 4.138, "optical_permittivity_zz": 2.762, "gap_ev": {"r2scan": 5.57, "hse06": 6.784, "dielectric_dependent_pbe0": 8.728, "dielectric_dependent_pbe0_with_vibrations": 8.323}, "cations": {"B": {"anions_around": 2.967, "median_bond_angstrom": 1.366}, "Hf": {"anions_around": 6.077, "median_bond_angstrom": 2.073}}, "largest_force_left_ev_angstrom": 0.05, "structure_from_learned_potential": {"lattice_angstrom": [[11.558, 0.0, 0.0], [0.0, 11.558, 0.0], [0.0, 0.0, 11.558]], "sites_fractional": [["O", 0.5714, 0.0348, 0.1209], ["O", 0.3304, 0.721, 0.2183], ["O", 0.2126, 0.4848, 0.711], ["O", 0.4751, 0.4152, 0.4835], ["B", 0.5528, 0.5031, 0.9061], ["B", 0.7939, 0.1665, 0.7622], ["B", 0.133, 0.4237, 0.7692], ["B", 0.708, 0.2719, 0.3646], ["O", 0.3973, 0.2146, 0.1977], ["O", 0.1031, 0.5668, 0.5591], ["O", 0.9609, 0.8496, 0.87], ["B", 0.4322, 0.1337, 0.527], ["O", 0.4911, 0.6177, 0.459], ["O", 0.7761, 0.1852, 0.8772], ["O", 0.538, 0.1666, 0.5746], ["Hf", 0.4906, 0.0792, 0.261], ["B", 0.7029, 0.659, 0.8664], ["O", 0.2621, 0.4152, 0.3171], ["O", 0.0279, 0.8079, 0.515], ["B", 0.04, 0.8788, 0.6035], ["O", 0.2282, 0.1132, 0.9927], ["B", 0.9315, 0.464, 0.8298], ["O", 0.7104, 0.1784, 0.6778], ["B", 0.5925, 0.1994, 0.6728], ["O", 0.2759, 0.9261, 0.0626], ["O", 0.1893, 0.5769, 0.1749], ["B", 0.6995, 0.0593, 0.4286], ["O", 0.8651, 0.4537, 0.924], ["O", 0.3674, 0.8294, 0.6928], ["O", 0.1332, 0.8902, 0.6756], ["O", 0.3562, 0.0651, 0.581], ["O", 0.0352, 0.6806, 0.984], ["O", 0.2674, 0.6657, 0.6254], ["B", 0.9113, 0.2085, 0.161], ["O", 0.1562, 0.2642, 0.5767], ["O", 0.5079, 0.4204, 0.2278], ["O", 0.8993, 0.7054, 0.3033], ["O", 0.5675, 0.0152, 0.9183], ["O", 0.1276, 0.3066, 0.7756], ["B", 0.2266, 0.9974, 0.9772], ["Hf", 0.0987, 0.4087, 0.2577], ["B", 0.5208, 0.2822, 0.8731], ["O", 0.8245, 0.5751, 0.1721], ["Hf", 0.8543, 0.4214, 0.0892], ["O", 0.6477, 0.5517, 0.8521], ["O", 0.0935, 0.2731, 0.3851], ["O", 0.6184, 0.2555, 0.2825], ["O", 0.054, 0.4812, 0.8436], ["B", 0.3479, 0.7147, 0.697], ["O", 0.8988, 0.1307, 0.7234], ["Hf", 0.2842, 0.2506, 0.0696], ["B", 0.6143, 0.9862, 0.0231], ["Hf", 0.7679, 0.5673, 0.6553], ["O", 0.1695, 0.6908, 0.3417], ["O", 0.412, 0.6481, 0.7729], ["O", 0.622, 0.5174, 0.5855], ["O", 0.7604, 0.6945, 0.7704], ["B", 0.4082, 0.7958, 0.2631], ["B", 0.7445, 0.7996, 0.0391], ["O", 0.0201, 0.0553, 0.4359], ["Hf", 0.2871, 0.9763, 0.7105], ["B", 0.8546, 0.6913, 0.196], ["O", 0.2748, 0.6394, 0.9271], ["B", 0.6051, 0.3609, 0.2076], ["O", 0.9528, 0.261, 0.5354], ["O", 0.6047, 0.0286, 0.3706], ["O", 0.8853, 0.4636, 0.7229], ["Hf", 0.894, 0.0947, 0.5425], ["O", 0.7616, 0.9919, 0.4971], ["O", 0.252, 0.3983, 0.996], ["O", 0.3907, 0.0493, 0.8261], ["B", 0.1939, 0.5736, 0.6304], ["B", 0.2811, 0.9482, 0.1776], ["O", 0.7454, 0.3799, 0.3855], ["O", 0.75, 0.1739, 0.4192], ["B", 0.3814, 0.6207, 0.8839], ["O", 0.5459, 0.3858, 0.9178], ["O", 0.506, 0.7684, 0.3187], ["O", 0.2049, 0.0064, 0.2406], ["O", 0.4687, 0.1991, 0.9437], ["B", 0.2301, 0.6622, 0.2475], ["B", 0.0629, 0.2699, 0.5015], ["Hf", 0.0297, 0.6604, 0.4344], ["B", 0.0003, 0.7659, 0.9272], ["B", 0.4737, 0.0844, 0.8954], ["B", 0.1439, 0.2277, 0.6886], ["O", 0.4134, 0.1695, 0.4128], ["O", 0.4651, 0.5669, 0.9501], ["O", 0.5365, 0.2554, 0.7593], ["Hf", 0.0224, 0.005, 0.7974], ["B", 0.5528, 0.6707, 0.3734], ["O", 0.1524, 0.25, 0.178], ["O", 0.8614, 0.228, 0.0519], ["B", 0.8659, 0.159, 0.9528], ["O", 0.69, 0.3853, 0.1343], ["O", 0.9845, 0.5008, 0.3499], ["O", 0.6587, 0.6316, 0.3443], ["O", 0.388, 0.9173, 0.2386], ["O", 0.1805, 0.9513, 0.8794], ["B", 0.5298, 0.5147, 0.5109], ["Hf", 0.8031, 0.5404, 0.3573], ["O", 0.9476, 0.1049, 0.1966], ["O", 0.0295, 0.4504, 0.0962], ["O", 0.8261, 0.7799, 0.1231], ["Hf", 0.0861, 0.1186, 0.2943], ["O", 0.9175, 0.3095, 0.2217], ["O", 0.7034, 0.9088, 0.0271], ["Hf", 0.4066, 0.3423, 0.3445], ["Hf", 0.1577, 0.5416, 0.0065], ["O", 0.8511, 0.6064, 0.512], ["O", 0.7045, 0.7098, 0.972], ["O", 0.9505, 0.0833, 0.9356], ["O", 0.1457, 0.1134, 0.7179], ["O", 0.9505, 0.9507, 0.6407]]}, "structure_after_r2scan": {"lattice_angstrom": [[11.44, -0.201, 0.07], [-0.201, 11.288, 0.304], [0.07, 0.304, 11.761]], "sites_fractional": [["O", 0.5674, 0.0413, 0.1344], ["O", 0.3499, 0.7037, 0.2174], ["O", 0.2079, 0.4928, 0.7062], ["O", 0.4738, 0.4213, 0.4859], ["B", 0.5592, 0.5164, 0.8982], ["B", 0.7868, 0.1622, 0.7592], ["B", 0.1272, 0.4259, 0.7651], ["B", 0.7045, 0.2607, 0.3653], ["O", 0.3961, 0.2254, 0.2029], ["O", 0.1236, 0.5601, 0.5335], ["O", 0.9428, 0.8502, 0.8827], ["B", 0.4257, 0.1379, 0.5323], ["O", 0.501, 0.6293, 0.4623], ["O", 0.7807, 0.1957, 0.8688], ["O", 0.5311, 0.1773, 0.5762], ["Hf", 0.4831, 0.0838, 0.2692], ["B", 0.7146, 0.6801, 0.8521], ["O", 0.2612, 0.4232, 0.3213], ["O", 0.0495, 0.7989, 0.5245], ["B", 0.0491, 0.867, 0.613], ["O", 0.2396, 0.1053, 0.0063], ["B", 0.9306, 0.4719, 0.8341], ["O", 0.7027, 0.1818, 0.6788], ["B", 0.5859, 0.2084, 0.6721], ["O", 0.2435, 0.9088, 0.0825], ["O", 0.1925, 0.5755, 0.1677], ["B", 0.6797, 0.0447, 0.4427], ["O", 0.8638, 0.4692, 0.9283], ["O", 0.3701, 0.8296, 0.7008], ["O", 0.132, 0.8775, 0.6957], ["O", 0.3494, 0.066, 0.5915], ["O", 0.0398, 0.6797, 0.9824], ["O", 0.2819, 0.6696, 0.6082], ["B", 0.9089, 0.1979, 0.1505], ["O", 0.1583, 0.268, 0.5717], ["O", 0.5188, 0.4281, 0.2381], ["O", 0.9061, 0.7095, 0.2947], ["O", 0.565, 0.0097, 0.9378], ["O", 0.1152, 0.3061, 0.766], ["B", 0.216, 0.9886, 0.9918], ["Hf", 0.0998, 0.4098, 0.2583], ["B", 0.5213, 0.2897, 0.8663], ["O", 0.8276, 0.5697, 0.1778], ["Hf", 0.8539, 0.4203, 0.0901], ["O", 0.6562, 0.5691, 0.8427], ["O", 0.0882, 0.2645, 0.3839], ["O", 0.6144, 0.2466, 0.2851], ["O", 0.0549, 0.4797, 0.8452], ["B", 0.3532, 0.712, 0.6908], ["O", 0.8796, 0.103, 0.7224], ["Hf", 0.285, 0.2513, 0.0737], ["B", 0.6106, 0.9873, 0.0434], ["Hf", 0.7726, 0.5776, 0.6538], ["O", 0.1685, 0.7067, 0.3159], ["O", 0.4103, 0.6352, 0.7646], ["O", 0.6281, 0.5188, 0.5854], ["O", 0.7749, 0.714, 0.7546], ["B", 0.4162, 0.7926, 0.2586], ["B", 0.7488, 0.8062, 0.0358], ["O", 0.994, 0.0393, 0.4237], ["Hf", 0.2869, 0.9728, 0.7264], ["B", 0.8612, 0.6898, 0.1909], ["O", 0.2831, 0.6504, 0.9249], ["B", 0.6054, 0.3586, 0.2096], ["O", 0.9543, 0.242, 0.5411], ["O", 0.5814, 0.02, 0.388], ["O", 0.8851, 0.4718, 0.7285], ["Hf", 0.8819, 0.0752, 0.5422], ["O", 0.7366, 0.9749, 0.5159], ["O", 0.255, 0.3994, 0.9892], ["O", 0.3961, 0.0462, 0.8336], ["B", 0.2046, 0.5745, 0.6135], ["B", 0.2679, 0.9411, 0.19], ["O", 0.7455, 0.3711, 0.3821], ["O", 0.7416, 0.1593, 0.4229], ["B", 0.3878, 0.6256, 0.8797], ["O", 0.5458, 0.3965, 0.9061], ["O", 0.5185, 0.7764, 0.3103], ["O", 0.2052, 0.0106, 0.2532], ["O", 0.476, 0.2008, 0.942], ["B", 0.2363, 0.6625, 0.2351], ["B", 0.0635, 0.2615, 0.5], ["Hf", 0.0388, 0.6654, 0.4251], ["B", 0.9935, 0.7668, 0.9349], ["B", 0.4767, 0.0826, 0.9044], ["B", 0.1409, 0.2294, 0.6833], ["O", 0.405, 0.1732, 0.4187], ["O", 0.4761, 0.5815, 0.9466], ["O", 0.5324, 0.2674, 0.7541], ["Hf", 0.0155, 0.0009, 0.7975], ["B", 0.5633, 0.6789, 0.3711], ["O", 0.1513, 0.2529, 0.1785], ["O", 0.8636, 0.2295, 0.0426], ["B", 0.8706, 0.1674, 0.943], ["O", 0.6857, 0.3763, 0.1281], ["O", 0.9876, 0.4999, 0.3489], ["O", 0.6672, 0.6352, 0.3432], ["O", 0.379, 0.9121, 0.2407], ["O", 0.1725, 0.9513, 0.892], ["B", 0.5338, 0.5208, 0.5135], ["Hf", 0.8069, 0.5385, 0.3612], ["O", 0.9481, 0.0907, 0.1797], ["O", 0.0307, 0.4486, 0.0972], ["O", 0.8387, 0.7734, 0.1069], ["Hf", 0.0737, 0.113, 0.2907], ["O", 0.9112, 0.2927, 0.2182], ["O", 0.6986, 0.9095, 0.058], ["Hf", 0.405, 0.3502, 0.3506], ["Hf", 0.1622, 0.5425, 0.0018], ["O", 0.861, 0.6077, 0.5089], ["O", 0.7123, 0.7363, 0.9506], ["O", 0.9569, 0.0948, 0.9263], ["O", 0.1437, 0.1119, 0.717], ["O", 0.9564, 0.938, 0.6381]]}, "run_times": ["r²SCAN and HSE06 on the channel's crystal in our DFT code (8 atoms): 8 s on 16 vCPUs (Intel Xeon).", "melt, quench and vibrations of the glass with PET-MAD, 6 runs (114 atoms): 2,106 to 2,471 s each on 4 vCPUs (AMD EPYC).", "r²SCAN relaxation of the glass in our DFT code, 6 runs (114 atoms): 298 to 547 s each on 16 vCPUs (AMD EPYC).", "levels of the glass in our DFT code, once with HSE06 and twice with dielectric-dependent PBE0, 6 runs (114 atoms): 301 to 802 s each on 16 vCPUs (AMD EPYC, Intel Xeon).", "melt and quench of the insulator on the channel with PET-MAD, 10 runs (286 atoms): 1,224 to 2,469 s each on 16 vCPUs (AMD EPYC).", "r²SCAN relaxation of the stack in our DFT code, 10 runs (382 atoms): 281 to 512 s each on 16 vCPUs (Intel Xeon)."]}